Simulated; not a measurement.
{"formula": "V3CP", "space_group": "Cmcm", "property": "dilute substitutional solute", "of": {"solute": "O", "on_the_site_of": "C"}, "method": {"name": "r²SCAN supercell, relaxed in a fixed cell and corrected for its strain", "program": "dft", "known_error": "In pure non-magnetic metals, plain r²SCAN missed 22 measured heats of solution by 0.13 eV on average and up to 0.5, 32 changes of volume by 0.6 Å³ and up to 3.8, with transition metals' the worst, and 18 bindings with a vacancy by 0.07 eV and up to 0.2, and all three heats at saturation were 0.3 to 0.7 eV too high; no compound was checked."}, "notes": ["One atom of O took the place of one of C in a supercell of 60 atoms that repeats every 9.3 Å, and the atoms were relaxed in the fixed cell."], "structure": {"cell": {"a": 3.108, "b": 9.623, "c": 7.479}, "sites": [["V", "4c", 0, 0.0641, 0.25], ["V", "8f", 0, 0.3648, 0.0551], ["C", "4a", 0, 0, 0], ["P", "4c", 0, 0.746, 0.25]], "relaxed_in": "r²SCAN", "starting_structure": "a calculated one from the Materials Project"}, "values": {"replaces": "C", "heat_of_solution_from_its_element_eV": -3.45, "chemical_potential_of_the_replaced_atom_for_that_heat_from_its_element_eV": -1.08, "heat_of_solution_at_saturation_eV": 0.8, "change_of_volume_Å3_per_solute_atom": -0.4}, "ground_state": {"method": "r²SCAN", "program": "dft", "energy_above_hull_meV_per_atom": 11, "magnetic_order": "none"}, "notes_on_the_results": {"notes": ["Its heat of solution on C is −3.45 eV, counted from O₂ molecules, so dissolving it gives off heat. That is for the growth of the host that favours the solute most, with a chemical potential, counted from the element at 0 K, of −1.08 eV for C, in equilibrium with solid V₆C₅ from the Materials Project, solid V₃P from the Materials Project and solid V₁₈C₂P₉ from the Materials Project. At saturation the heat on C is 0.80 eV, with chemical potentials, counted from the elements at 0 K, of −4.25 eV for O and −1.08 eV for C, in equilibrium with solid V₆C₅ from the Materials Project, solid V₃P from the Materials Project, solid V₁₈C₂P₉ from the Materials Project and solid V₅O₆ from our own calculations. That heat depends on how stable solid V₅O₆ really is, for which only a predicted structure was used. The higher the heat at saturation, the less dissolves there. The other elements' sites weren't calculated, and may be cheaper.", "Relaxing moves the nearest atoms: 6 V by 0.05 Å outwards on average. The O stays on the site, and as nearest neighbours has 6 V at 1.96 to 2.14 Å. By the cell's stress and the host's bulk modulus, each atom of O would shrink the crystal by 0.4 Å³, or 4% of a mean atom's volume. This state has no moments, and no run started with one on the solute.", "No site between the atoms was calculated. The cell was relaxed again after the O had been pushed 0.3 Å off its place, so that no symmetry could hold it. That gained no more than 0.02 eV. A lower form may still have been missed. Zero-point motion and the entropy of vibrations are left out."]}, "run_times": {"this_property": ["Choice of a supercell: 2 s on 16 vCPUs (Intel Xeon).", "r²SCAN single point, 5 runs: from 23 s (10 atoms, 1,440 k-points) to 3.1 min (60 atoms, 240 k-points) on 16 vCPUs, summing to 5.4 min.", "r²SCAN relaxation in a fixed cell, 3 runs (60 atoms, 3×3×3 k-mesh): from 37 s (5 steps) to 60 s (6 steps) on 16 vCPUs, summing to 2.5 min.", "Together these used 2.1 vCPU-hours.", "Its runs, timed or not, include those on the perfect crystal, but not any shared ones behind its elements' energies and its competing phases."]}}